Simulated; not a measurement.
{"material": "amorphous Zr₅₄La₃₈Ba₈ oxide", "nominal_atomic_percent": {"Ba": 2.93, "La": 13.92, "O": 63.37, "Zr": 19.78}, "how_its_cells_were_made": "The learned potential PET-MAD-S 1.6 cooled 6 melts of about 101 atoms (starting temperature 3800 to 4300 K) at 84 to 96 K/ps, with its pressure corrected to DFT's, to 45% of their starting temperature, and then to 300 K in a few ps. VASP, in r²SCAN+rVV10 without spin, then relaxed each glass's atoms and volume at 0 K. Springs kept the hot anions from pairing. So fast a quench leaves more disorder than a real glass has, and the composition may really crystallise or unmix.", "cell": "Number 6 of 6. One cell's values scatter about the glass's.", "atoms_in_the_cell": {"Ba": 3, "La": 14, "O": 64, "Zr": 20}, "structure": {"method": "A learned potential's quench, last relaxed in r²SCAN+rVV10 by our DFT code.", "cubic_cell_side_angstrom": 11.527, "positions_angstrom": {"Ba": [[5.75, 5.49, 10.6], [3.74, 9.88, 4.46], [4.04, 10.65, 9.4]], "La": [[4.02, 2.08, 1.02], [7.5, 8.11, 8.08], [0.08, 8.08, 3.05], [1.66, 5.65, 5.16], [4.5, 5.42, 2.86], [7.41, 8.27, 4.04], [1.75, 1.82, 4.14], [3.68, 3.07, 7.1], [0.87, 0.88, 7.24], [9.64, 4.71, 2.91], [2.54, 7.43, 0.34], [10.29, 1.03, 2.21], [7.38, 2.57, 0.55], [6.23, 2.38, 4.05]], "O": [[2.78, 0.38, 2.56], [9.53, 3.11, 1.13], [5.49, 2.84, 10.57], [11.12, 10.44, 3.25], [5.39, 1.12, 7.96], [5.6, 6.89, 7.91], [2.77, 8.73, 7.64], [0.28, 0.08, 0.47], [8.45, 3.64, 9.84], [7.48, 8.81, 1.51], [1.71, 2.97, 0.17], [10.83, 2.41, 10.47], [10.6, 2.29, 7.45], [7.66, 1.25, 9.97], [8.56, 2.44, 3.82], [9.38, 9.31, 10.95], [5.89, 4.1, 7.61], [9.4, 6.67, 7.96], [1.85, 3.47, 5.83], [9.88, 11.49, 9.52], [4.26, 7.77, 10.11], [1.51, 8.15, 5.03], [3.67, 9.58, 0.32], [0.08, 10.37, 6.36], [2.77, 0.86, 6.04], [3.57, 4.85, 8.91], [3.01, 3.35, 2.76], [6.0, 1.11, 2.07], [8.49, 0.31, 0.89], [7.69, 6.55, 5.84], [9.5, 4.32, 5.59], [5.46, 6.91, 4.43], [5.06, 4.15, 5.01], [7.13, 10.35, 8.7], [10.91, 1.14, 4.88], [5.84, 3.78, 1.97], [11.28, 5.22, 1.05], [11.43, 8.68, 8.78], [2.18, 9.01, 2.44], [7.01, 7.78, 10.71], [0.17, 3.2, 2.92], [0.79, 9.05, 0.15], [2.04, 6.03, 2.72], [2.9, 5.09, 0.21], [1.13, 11.24, 9.3], [8.27, 5.38, 0.55], [3.6, 6.01, 6.5], [1.75, 6.58, 9.57], [2.0, 2.51, 9.0], [11.02, 6.09, 4.32], [8.78, 0.13, 6.06], [8.35, 10.59, 3.58], [10.06, 6.63, 10.67], [6.25, 10.64, 11.49], [2.88, 0.53, 11.28], [4.89, 6.97, 1.19], [9.32, 7.17, 2.41], [9.78, 8.46, 5.23], [6.78, 9.46, 6.17], [7.97, 2.05, 7.36], [5.5, 9.65, 2.63], [0.25, 6.63, 6.94], [11.5, 4.7, 9.59], [5.83, 0.49, 5.21]], "Zr": [[0.94, 8.65, 6.84], [11.17, 6.63, 9.01], [2.0, 4.42, 10.01], [9.97, 4.46, 11.09], [9.41, 2.26, 5.77], [9.47, 1.93, 9.09], [2.1, 10.57, 1.21], [1.12, 1.37, 10.59], [6.88, 11.4, 6.75], [3.54, 6.96, 8.41], [7.01, 10.88, 2.09], [6.47, 2.58, 8.76], [10.05, 10.5, 4.95], [9.74, 6.31, 5.98], [1.42, 4.33, 1.75], [8.66, 7.43, 0.46], [5.58, 8.7, 0.52], [5.67, 5.78, 6.13], [11.22, 9.99, 10.3], [8.02, 10.83, 10.48]]}}, "density": {"method": "The volume that VASP's r²SCAN+rVV10 gave after the learned potential's quench.", "known_error": "It was 4% from the measured density (root mean square) in 45 oxide glasses and dense films.", "g_per_cm3": 5.64}, "thermal_conductivity": {"method": "Calculated by the harmonic theory of Allen and Feldman, in r²SCAN+rVV10 without spin, by our plane-wave PAW DFT code. That relaxed the cell's atoms again at its volume, to 0.003 eV/Å, and found its force constants by perturbation theory, at 500 eV and Γ. They were interpolated to 4×4×4 wavevectors, with the long-ranged forces of the Born charges. A mode's diffusivity sums its couplings to the others by the heat flux, and we gave that sum's delta function a Gaussian's standard deviation of 0.95 meV, which is four spacings of the lower half of the modes. The modes have Bose–Einstein statistics, and the structure is frozen at every temperature. Anharmonicity, the long free paths of sound waves, any electrons' heat and a film's interfaces are left out.", "known_error": "It usually reads low, and it failed its check on films. For about 55 bulk oxide glasses at room temperature, it gave a median 0.8 of the measured value, and 0.65 to 1.1 for eight in ten. About a quarter of those were measured as diffusivities, which we multiplied by our own heat capacities. For 19 oxide and nitride films the median was 0.8 too, but that range was 0.5 to 1.6, and it predicted the changes between one laboratory's films no better than assuming none. In–Zn and In–Ga–Zn oxides read 0.45 to 0.75, and no oxide of Hf or Zr could be checked. Other temperatures are nearly unchecked, and the cold values can be much lower still, as Si₃N₄'s was at 100 K.", "at_300_k_w_per_m_k": 0.767, "along_x_y_and_z_at_300_k_w_per_m_k": [0.722, 0.823, 0.755], "by_temperature_w_per_m_k": {"100 K": 0.399, "150 K": 0.546, "200 K": 0.649, "250 K": 0.719, "300 K": 0.767, "400 K": 0.824, "500 K": 0.855, "600 K": 0.873}}, "dielectric_response": {"method": "Perturbation theory in r²SCAN+rVV10 by our DFT code, on a shifted 2×2×2 mesh, with the ions' part from the harmonic modes at Γ. One soft mode can dominate that part in a cell.", "known_error": "These weren't themselves checked against measurements. In 356 oxide cells both constants were a median 2% above those of a method in VASP, whose static constant erred by about 25% against measured oxides. That one was 1.6 to 1.8 times too high for five of nine films with much La or Zr, and only 0.4 to 0.6 of the four highest measured constants, those of Nb₂O₅, SrTa₂O₆, LaLuO₃ and a bismuth borate.", "electronic_dielectric_constant": 4.27, "static_dielectric_constant": 22.0, "mean_born_charges_e": {"Ba": 2.81, "La": 4.13, "O": -2.59, "Zr": 4.97}}, "run_times": ["r²SCAN+rVV10 relaxation, perturbation theory with a field and Allen–Feldman sums in our DFT code (101 atoms): 697 s on 16 vCPUs (AMD EPYC)."]}